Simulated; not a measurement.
{"material": "amorphous Mn₄₁Co₄₀B₁₉", "nominal_atomic_percent": {"B": 19.0, "Co": 40.0, "Mn": 41.0}, "how_its_cells_were_made": "The learned potential PET-OMat-S 1.0 cooled 4 melts of about 100 atoms (starting temperature 2300 to 2400 K) at 64 to 67 K/ps, with its pressure corrected to DFT's, to 45% of their starting temperature, and then to 300 K in a few ps. VASP, in r²SCAN at one k-point, with collinear spin from a ferromagnetic start, then relaxed each glass's atoms and volume at 0 K. So fast a quench leaves more disorder than a real glass has, and the composition may really crystallise or unmix.", "cell": "Number 1 of 3. One cell's values scatter about the glass's.", "atoms_in_the_cell": {"B": 19, "Co": 40, "Mn": 41}, "structure": {"method": "A learned potential's quench, relaxed in r²SCAN by VASP.", "cubic_cell_side_angstrom": 10.392, "positions_angstrom": {"B": [[9.52, 4.54, 0.53], [8.41, 10.31, 2.64], [8.41, 6.74, 8.78], [2.0, 9.07, 7.6], [0.2, 3.81, 8.08], [3.24, 0.38, 0.67], [6.83, 9.53, 9.56], [5.94, 2.15, 3.25], [2.76, 2.59, 9.01], [1.0, 0.62, 4.08], [5.69, 2.43, 1.47], [4.9, 9.62, 4.99], [3.44, 9.65, 2.05], [3.36, 4.12, 9.77], [5.35, 5.7, 1.23], [5.07, 2.97, 6.57], [5.41, 7.45, 1.28], [1.03, 7.77, 2.24], [9.81, 1.06, 8.93]], "Co": [[5.47, 3.69, 4.57], [4.79, 0.75, 2.17], [0.73, 7.79, 0.09], [2.95, 9.99, 4.03], [2.06, 6.79, 3.71], [4.7, 6.5, 9.86], [10.3, 0.63, 2.4], [2.81, 8.45, 9.31], [8.97, 6.63, 0.65], [3.24, 4.92, 1.28], [0.74, 9.81, 9.11], [1.61, 9.55, 1.28], [10.33, 2.52, 4.11], [6.8, 7.56, 10.04], [9.37, 3.0, 9.46], [4.57, 4.38, 8.07], [0.99, 2.01, 8.16], [1.65, 8.24, 5.72], [3.61, 9.78, 6.56], [3.88, 7.78, 5.02], [9.51, 10.14, 7.43], [6.9, 2.02, 6.09], [3.56, 2.31, 0.42], [5.09, 6.05, 5.84], [7.72, 8.47, 7.88], [9.56, 8.73, 5.68], [1.32, 3.8, 10.22], [0.61, 9.05, 3.84], [7.9, 1.82, 2.46], [7.62, 2.8, 0.47], [7.67, 0.71, 8.62], [8.83, 4.72, 2.48], [7.86, 3.06, 4.31], [8.95, 8.72, 9.82], [6.64, 0.14, 3.86], [8.05, 8.58, 3.78], [5.28, 3.98, 0.11], [0.92, 3.44, 6.1], [9.34, 4.55, 5.13], [3.26, 2.24, 7.05]], "Mn": [[10.29, 5.62, 9.3], [5.05, 8.73, 3.04], [6.33, 6.3, 7.95], [7.18, 6.79, 2.19], [7.25, 10.13, 6.21], [6.3, 7.99, 5.43], [3.38, 4.4, 5.63], [7.24, 5.66, 4.35], [4.79, 1.32, 4.98], [4.68, 9.15, 0.3], [9.57, 8.72, 1.82], [2.25, 1.33, 2.38], [4.57, 5.88, 3.36], [7.02, 9.33, 1.39], [1.46, 4.38, 3.62], [0.85, 5.89, 6.02], [9.83, 6.72, 3.72], [5.19, 8.68, 8.11], [7.44, 5.11, 10.1], [3.04, 0.41, 8.8], [0.79, 5.72, 1.49], [5.87, 1.04, 10.29], [8.8, 4.67, 7.6], [3.17, 6.96, 7.32], [10.15, 2.89, 1.64], [8.5, 6.75, 6.31], [0.17, 7.81, 7.86], [1.23, 0.33, 6.3], [3.12, 7.44, 1.55], [6.45, 4.18, 2.33], [5.3, 0.96, 7.61], [9.19, 2.17, 6.92], [2.17, 4.35, 7.93], [4.01, 3.2, 2.81], [6.68, 4.34, 6.39], [1.13, 1.33, 0.08], [9.14, 0.53, 4.63], [8.91, 0.59, 0.42], [2.33, 6.14, 9.73], [6.73, 3.04, 8.53], [2.36, 2.1, 4.77]]}}, "density": {"method": "The volume that VASP's r²SCAN gave after the learned potential's quench.", "known_error": "Against 31 measured amorphous metals it was 3% high on average, and its root-mean-square error in a change was 9%.", "g_per_cm3": 7.13}}